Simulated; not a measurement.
{"formula": "V3AlC", "space_group": "Pnma", "property": "relaxed structure and formation energy", "method": {"name": "r²SCAN", "program": "dft", "known_error": "On magnetic metals in our tests, it missed measured formation enthalpies by 0.08 eV per atom and volumes by 2% on average. Its competing phases and elements may have used any of our builds. Put on one zero, their energies agreed within 0.13 meV per atom in nine of ten, but about one magnetic run in fifty ended in another state."}, "notes": ["A learned potential took the relaxation's first steps, and DFT finished it. No distortion of lower symmetry was looked for, except any that an order of spins or orbitals brings, so the crystal may be unstable against one.", "The hull is built from a list of measured and predicted phases of these elements, in the same method. Most of those were relaxed by a learned potential and then loosely by DFT, which in a few left the potential's cell as it was.", "In our tests the cohesive energies of 22 transition metals missed by 0.4 eV per atom on average, and a compound carries its elements' errors in proportion.", "The states at the Fermi level are averaged over about 0.1 eV.", "A label such as V1 counts that element's sites, in the structure's order.", "The formation energy is relative to bcc V, fcc Al and graphite."], "caution": "Some of these results are doubtful; see the notes after them.", "structure": {"cell": {"a": 8.796, "b": 2.999, "c": 9.222}, "sites": [["V", "4c", 0.0775, 0.25, 0.2497], ["V", "4c", 0.1793, 0.25, 0.7142], ["V", "4c", 0.3739, 0.25, 0.4724], ["Al", "4c", 0.375, 0.25, 0.983], ["C", "4c", 0.0216, 0.25, 0.8661]], "relaxed_in": "r²SCAN", "before_relaxation": {"source": "a calculated one from the Alexandria database", "space_group": "Pnma", "cell": {"a": 8.864, "b": 3.016, "c": 9.26}, "sites": [["V", "4c", 0.0785, 0.25, 0.2499], ["V", "4c", 0.1797, 0.25, 0.7144], ["V", "4c", 0.3746, 0.25, 0.4715], ["Al", "4c", 0.3741, 0.25, 0.9833], ["C", "4c", 0.0209, 0.25, 0.8652]]}}, "values": {"formation_energy_eV_per_atom": -0.385, "energy_above_hull_meV_per_atom": 119, "cohesive_energy_eV_per_atom": 5.43, "band_gap_eV": 0.0, "states_at_fermi_level_per_eV_per_atom": 0.74, "unenhanced_sommerfeld_coefficient_mJ_per_K2_per_mol_of_atoms": 1.75, "density_g_per_cm3": 5.24, "volume_Å3_per_atom": 12.16, "magnetic_order": "antiferromagnetic", "kind_of_order_is_decided_in_this_method": false, "net_moment_μB_per_formula_unit": 0.0, "dimensions_of_bonding": 3, "is_polar": false, "nearest_neighbours_Å": {"V–C": 1.97, "V–Al": 2.65}, "neighbours": {"V1": "2 C at 2.04 Å (95° apart), 10 V at 2.63 to 3.32 Å and 3 Al (2 at 2.65 and 1 at 3.04 Å)", "V2": "1 C at 1.97 Å, 9 V at 2.63 to 3.00 Å and 3 Al (2 at 2.65 and 1 at 3.02 Å)", "V3": "3 C (1 at 1.98 and 2 at 2.01 Å), 2 Al at 2.66 Å and 11 V at 2.72 to 3.32 Å", "Al": "8 V (6 at 2.65 to 2.66 and 2 at 3.02 to 3.04 Å) and 4 Al (2 at 2.68 and 2 at 3.00 Å)", "C": "6 V at 1.97 to 2.04 Å [CV₆ octahedron, angles 84 to 97°]"}, "lowest_mixture_of_other_formulas": [{"formula": "V2AlC", "space_group": "P6_3/mmc", "share_of_atoms": 0.533, "formation_energy_eV_per_atom": -0.59, "structure_is_from": "the Materials Project"}, {"formula": "V3Al", "space_group": "Fm-3m", "share_of_atoms": 0.267, "formation_energy_eV_per_atom": -0.278, "structure_is_from": "our own calculations"}, {"formula": "V2C", "space_group": "Pnma", "share_of_atoms": 0.2, "formation_energy_eV_per_atom": -0.572, "structure_is_by_analogy": true}], "energy_above_that_mixture_meV_per_atom": 119}, "notes_on_the_results": {"notes": ["In a separate calculation of its elastic constants at 0 K, a strain lowered the structure's energy, so it came out mechanically unstable. These values are for it undistorted.", "Through its 2 C, V1 shares an edge with 1 V, and corners with 8 V (V–C–V 86 to 177°). Through its 1 C, V2 shares corners with 5 V (V–C–V 86 to 176°). Through its 3 C, V3 shares edges with 3 V, and corners with 9 V (V–C–V 91 to 177°). That count leaves out Al.", "The V₂C in the mixture lies 9 meV per atom below a measured form, which is in space group Pbcn (COD 1533881).", "Another structure of this formula, one built by analogy with a form of Mn₃AlC, in space group Pm-3m, lies 38 meV per atom above the crystal.", "The magnetic order is undecided, since the lowest states are too close to rank with confidence. DFT often gives a metal weak moments that the real one lacks, so this one's may not be real."]}, "run_times": {"relaxation_and_ground_state": ["The learned potential PET-OMat, first guess at the structure, which DFT may not use (20 atoms): 15 s on 4 vCPUs (AMD EPYC).", "r²SCAN single point, 9 runs (20 atoms): from 15 s (144 k-points, light settings) to 4.4 min (352 k-points, spin-polarised) on 4 vCPUs, summing to 13 min.", "r²SCAN single point, 4 runs (20 atoms): from 9 s to 21 s (both of those: 144 k-points, spin-polarised, light settings) on 16 vCPUs (AMD EPYC), summing to 52 s.", "r²SCAN relaxation (20 atoms, 162 k-points, 8 steps): 31 s on 4 vCPUs (AMD EPYC 9R45).", "r²SCAN single point with band energies (20 atoms, 352 k-points, bands at 198 k-points, spin-polarised): 7 s on one H100 GPU.", "Together these used 71 vCPU-minutes and 7 s of an H100."]}}